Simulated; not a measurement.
{"formula": "ZrInBi2", "space_group": "P4/mmm", "property": "electric field gradients and quadrupole couplings", "method": {"name": "r²SCAN+rVV10", "program": "dft", "known_error": "In our tests on 74 crystals, 83 quadrupole couplings of various elements lay typically 10% from the measured ones, and within 25% four times in five, though small ones can be far off."}, "notes": ["The gradients are for atoms at rest. Vzz is the tensor's principal value of largest size. A coupling is the size of eQVzz/h, for the isotope's tabulated quadrupole moment Q (Stone, IAEA, INDC(NDS)-0833, 2021, and for Bi arXiv:2503.19488). The gradients are calculated with harder PAW data than usual, which can change the gradients at elements other than Bi by about a tenth.", "Spin–orbit coupling is left out, which can move the gradients at and beside In and Bi. In our tests it moved some heavy elements' by next to nothing, and Bi's in Bi₂Se₃ by over half."], "caution": "Some of these results are doubtful; see the notes after them.", "values": {"sites": {"Zr": {"Vzz_1e21_V_per_m2": 0.68, "asymmetry": 0.0, "isotope": "91Zr", "quadrupole_coupling_size_MHz": 2.89, "highest_NQR_line_MHz": 0.867}, "In": {"Vzz_1e21_V_per_m2": -22.3, "asymmetry": 0.0, "isotope": "115In", "quadrupole_coupling_size_MHz": 416, "highest_NQR_line_MHz": 69.3}, "Bi": {"Vzz_1e21_V_per_m2": 33.1, "asymmetry": 0.0, "Vzz_axis": "along c (towards a neighbouring Bi)", "isotope": "209Bi", "quadrupole_coupling_size_MHz": 338, "highest_NQR_line_MHz": 56.3}}}, "structure": {"cell": {"a": 3.997, "c": 6.525}, "sites": [["Zr", "1a", 0, 0, 0], ["In", "1b", 0, 0, 0.5], ["Bi", "2h", 0.5, 0.5, 0.2346]], "relaxed_in": "r²SCAN+rVV10", "starting_structure": "a calculated one from the Alexandria database"}, "ground_state": {"method": "r²SCAN+rVV10", "program": "dft", "energy_above_hull_meV_per_atom": 97, "magnetic_order": "none"}, "notes_on_the_results": {"notes": ["By Löwdin's projections, Bi's p orbital along the axis of Vzz holds 1.00 electrons, and the two across it 1.16 each on average. These counts move charge from anions to cations, so they compare only between sites with like neighbours, and to about 0.03 electron. In our tests an imbalance of under 0.2 electron followed the gradient poorly.", "At Zr and In, a coarser mesh of k-points may change the gradient by up to a quarter, or by 0.04 × 10²¹ V/m² where it is small."]}, "run_times": {"this_property": ["r²SCAN+rVV10 single point with electric field gradients, 2 runs (4 atoms, 800 eV cutoff): 18 s (3,872 k-points) and 32 s (9,408 k-points) on 16 vCPUs (AMD EPYC).", "r²SCAN+rVV10 single point (4 atoms, 2,016 k-points): 21 s on 4 vCPUs (AMD EPYC).", "Together these used 15 vCPU-minutes."]}}